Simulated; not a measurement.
{"formula": "YNiCuSi2", "space_group": "I-4m2", "property": "relaxed structure and formation energy", "method": {"name": "r²SCAN", "program": "dft", "known_error": "On alloys and other crystals with few anions or none in our tests, it missed measured formation enthalpies by 0.05 eV per atom and volumes by 1.5% on average. Its competing phases and elements may have used any of our builds. Put on one zero, their energies agreed within 0.13 meV per atom in nine of ten, but about one magnetic run in fifty ended in another state."}, "notes": ["A learned potential took the relaxation's first steps, and DFT finished it. No distortion of lower symmetry was looked for, except any that an order of spins or orbitals brings, so the crystal may be unstable against one.", "The hull is built from a list of measured and predicted phases of these elements, in the same method. Most of those were relaxed by a learned potential and then loosely by DFT, which in a few left the potential's cell as it was.", "In our tests the cohesive energies of 22 transition metals missed by 0.4 eV per atom on average, and a compound carries its elements' errors in proportion.", "The states at the Fermi level are averaged over about 0.1 eV.", "The formation energy is relative to hcp Y (ferromagnetic in r²SCAN, unlike the real metal; the moments lower that metal by about 40 meV per Y atom), ferromagnetic fcc Ni, fcc Cu and diamond Si.", "Our list of phases has no other structure of this formula, so none was compared.", "The relaxed crystal is itself among the listed phases, one from the Materials Project."], "structure": {"cell": {"a": 3.956, "c": 9.682}, "sites": [["Y", "2a", 0, 0, 0], ["Ni", "2c", 0, 0.5, 0.25], ["Cu", "2d", 0, 0.5, 0.75], ["Si", "4e", 0, 0, 0.3767]], "relaxed_in": "r²SCAN", "before_relaxation": {"source": "a calculated one from the Materials Project", "space_group": "I-4m2", "cell": {"a": 3.981, "c": 9.809}, "sites": [["Y", "2a", 0, 0, 0], ["Ni", "2c", 0, 0.5, 0.25], ["Cu", "2d", 0, 0.5, 0.75], ["Si", "4e", 0, 0, 0.3779]]}}, "values": {"formation_energy_eV_per_atom": -0.747, "energy_above_hull_meV_per_atom": 6, "cohesive_energy_eV_per_atom": 5.15, "band_gap_eV": 0.0, "states_at_fermi_level_per_eV_per_atom": 0.36, "unenhanced_sommerfeld_coefficient_mJ_per_K2_per_mol_of_atoms": 0.85, "density_g_per_cm3": 5.86, "volume_Å3_per_atom": 15.15, "magnetic_order": "none", "dimensions_of_bonding": 3, "is_polar": false, "nearest_neighbours_Å": {"Cu–Si": 2.33, "Ni–Si": 2.33, "Y–Si": 3.04}, "neighbours": {"Y": "8 Si at 3.04 Å, 4 Ni at 3.13 Å and 4 Cu at 3.13 Å [2 more Si at 3.65 Å]", "Ni": "4 Si at 2.33 Å, 4 Cu at 2.80 Å and 4 Y at 3.13 Å", "Cu": "4 Si at 2.33 Å, 4 Ni at 2.80 Å and 4 Y at 3.13 Å", "Si": "2 Ni at 2.33 Å, 2 Cu at 2.33 Å, 1 Si at 2.39 Å and 4 Y at 3.04 Å [1 more Y at 3.65 Å]"}, "shortest_distances_of_other_pairs_Å": {"Y–Y": 3.96, "Ni–Ni": 3.96, "Cu–Cu": 3.96}, "lowest_mixture_of_other_formulas": [{"formula": "YCu2Si2", "space_group": "I4/mmm", "share_of_atoms": 0.5, "formation_energy_eV_per_atom": -0.632, "structure_is_from": "the Materials Project"}, {"formula": "YNi2Si2", "space_group": "I4/mmm", "share_of_atoms": 0.5, "formation_energy_eV_per_atom": -0.873, "structure_is_from": "the Materials Project"}], "energy_above_that_mixture_meV_per_atom": 6}, "notes_on_the_results": {"notes": ["No lower state came from starting with parallel or opposed spins."]}, "run_times": {"relaxation_and_ground_state": ["r²SCAN single point, 9 runs: from 6 s (5 atoms, 128 k-points, spin-polarised) to 25 s (10 atoms, 200 k-points, spin-polarised, light settings) on 4 vCPUs (AMD EPYC), summing to 1.9 min.", "r²SCAN single point (10 atoms, 256 k-points, spin-polarised, light settings): 11 s on 16 vCPUs (AMD EPYC).", "r²SCAN relaxation (5 atoms, 512 k-points, 6 steps): 16 s on 4 vCPUs (AMD EPYC).", "r²SCAN single point with band energies (5 atoms, 576 k-points, bands at 284 k-points): 21 s on 4 vCPUs (AMD EPYC).", "Together these used 13 vCPU-minutes."]}}